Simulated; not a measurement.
{"formula": "Ca4Mg[B4O6(OH)6](CO3)2", "space_group": "C2/m", "property": "large polarons", "method": {"name": "r²SCAN+rVV10, by Fröhlich's model and Feynman's solution of it, from the band masses, the Born charges and the vibrations at Γ, with the response to a field in r²SCAN", "program": "dft", "known_error": "In our tests on six simple semiconductors and halides, the electrons' coupling lay within 20% of the value that follows from measurements in five (listed by Devreese, arXiv:cond-mat/0004497) and was half of it in CuCl (whose measured phonon we took from memory), and holes, edges of d or f bands and compounds of Pb, Bi or Po weren't tested."}, "notes": ["Masses are in electron masses, at the polar phonons' energy from each band edge, and α is the Fröhlich coupling. The model leaves out short-range forces, which can trap a carrier whatever its α.", "Here k is in the reciprocal vectors of the cell that is given.", "The remaining notes are on the crystal's structure and ground state.", "The gap in r²SCAN+rVV10 is typically 20 to 30% too narrow, by our tests."], "caution": "Some of these results are doubtful; see the notes after them.", "structure": {"cell": {"a": 17.286, "b": 8.53, "c": 4.447, "beta": 101.37}, "sites": [["Ca", "8j", 0.1569, 0.2332, 0.1442], ["Mg", "2a", 0, 0, 0], ["H", "4i", 0.2181, 0, 0.6795], ["H", "8j", 0.0073, 0.3968, 0.2105], ["B", "4h", 0, 0.2288, 0.5], ["B", "4i", 0.099, 0, 0.6141], ["C", "4i", 0.3101, 0, 0.2546], ["O", "4i", 0.1025, 0, 0.303], ["O", "4i", 0.1803, 0, 0.8139], ["O", "4i", 0.3532, 0, 0.0503], ["O", "8j", 0.0455, 0.3271, 0.3255], ["O", "8j", 0.0569, 0.138, 0.7189], ["O", "8j", 0.2128, 0.3679, 0.6491]], "relaxed_in": "r²SCAN+rVV10", "starting_structure": "a measured one from the Crystallography Open Database"}, "values": {"electron_frohlich_coupling": null, "electron_polaron_binding_meV": null, "electron_polaron_mass_m_e": null, "hole_frohlich_coupling": null, "hole_polaron_binding_meV": null, "hole_polaron_mass_m_e": null, "mean_longitudinal_polar_phonon_meV": null}, "ground_state": {"method": "r²SCAN+rVV10", "program": "dft", "energy_above_hull_meV_per_atom": 32, "magnetic_order": "none"}, "notes_on_the_results": {"notes": ["A vibration at Γ is imaginary, at 634i cm⁻¹, so the crystal would distort. That vibration's kinetic energy is 99% H.", "ε∞ is 2.74. What follows is for the undistorted crystal, and leaves out any vibration that stays imaginary with the long wave's own field. By the others, 1/ε∞ − 1/ε₀, as a mean over directions, is 0.294. The longitudinal polar modes that screen most lie between 18 and 160 meV. One mean stands for them only roughly. Of all this, only ε∞ counts as a value.", "Electrons, at Γ: the conductivity mass is 1.4, and α uses ⟨√m⟩² = 1.5. Summed over the polar modes, α is 6.10, and with a mean phonon of 54 meV the length √(ħ/2mω) is 6.8 Å. The polaron is bound by 373 meV, and its mass is 19. With the band's anisotropy, the coupling is taken to add to the polaron's mass as α = 6.98 would in a round band. By direction and band, the masses run from about 1.0 to 5.1 or more, so one mass stands for them only roughly. The polaron's binding and mass are unsure, since so strongly coupled a carrier may well trap itself and hop, which a large polaron's model doesn't describe. None of these numbers for the electrons counts as a value, since the crystal would distort.", "Holes, at the zone-boundary point k = (1, 0, −0.5): the conductivity mass is 6.2, and α uses ⟨√m⟩² = 8.1. Summed over the polar modes, α is 13.51, and with a mean phonon of 55 meV the length √(ħ/2mω) is 2.9 Å. The polaron is bound by 1230 meV, and its mass is 50000. With the band's anisotropy, the coupling is taken to add to the polaron's mass as α = 25.66 would in a round band. By direction and band, the masses run from about 2.3 to 89 or more, so one mass stands for them only roughly. The polaron's binding and mass are unsure, since so strongly coupled a carrier may well trap itself and hop, which a large polaron's model doesn't describe. None of these numbers for the holes counts as a value, since the crystal would distort."]}, "run_times": {"this_property": ["r²SCAN+rVV10 finite-difference Γ-point phonons with their ground state (35 atoms, 32 k-points): 4.7 min on 16 vCPUs (Intel Xeon).", "r²SCAN DFPT permittivity and Born charges with their ground state (35 atoms, 32 k-points, further k-points of its own for the field's response): 14 s on 16 vCPUs (Intel Xeon).", "r²SCAN+rVV10 single point with band energies, 2 runs (35 atoms, 32 k-points, bands at 105 k-points): 15 to 27 s each on 16 vCPUs.", "Together these used 89 vCPU-minutes."]}}